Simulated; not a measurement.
{"step": "CH2C(O)O* → CH2* + CO2*", "face": "Mo(111)", "about": "Part of a network of reactions for the thermal atomic layer deposition of Mo on itself. The slab was cut from the crystal at rev-vdW-DF2's lattice (a = 3.149 Å), and is 9.7 Å thick, with its lowest 50% of atoms held. In rev-vdW-DF2 its surface energy is 8% above that of the lowest face that was tried, (110). In rev-vdW-DF2's tests of this slab with Cl, CO and an adatom, a finer k-mesh than the energies' moved an energy of adsorption by up to 0.03 eV (1.5%), a wider cell (where the site was the same) by 0.010 eV (0.6%), and more held layers by 0.06 eV (3.7%), where the percentages are of those energies' mean size.", "method": "Plane-wave PAW DFT in our DFT code. rev-vdW-DF2 made the structures and vibrations, from starts that learned potentials proposed, and r²SCAN+rVV10, optB88-vdW and RPBE are single points on those structures. optB88-vdW is close kin to rev-vdW-DF2, so their agreement shows little, and RPBE has no dispersion, so it binds large fragments too weakly. A star marks what is adsorbed. Each fragment is alone in its cell on a clean face, where a film that grows is crowded and rough. Energies are electronic, with no zero-point energy unless they say so. The slab is Mo84, with its lowest 42 atoms held, in a cell of 1.20 nm² by 25 Å, with a dipole correction. Its k-mesh is 2×2 shifted for structures and 3×3 shifted for energies, which are extrapolated from a Gaussian smearing of 0.2 eV. Each energy had a search for lower electronic states. rev-vdW-DF2's also tested for a magnet, and the other methods have spin only where it found one. Wavenumbers are with the slab held still, so by the reduced mass the stretch of a bond to one of its atoms is too low, by up to about half where that atom is much the lighter. Reactants and products are each at their lowest found, and apart, from runs that aren't among those timed here. Atoms count as bonded within 1.22 times the sum of their covalent radii plus 0.1 Å, and hollows of different stacking aren't told apart.", "search": "The learned potential PET-MAD began 18 scans and 40 guesses with the bonds half made, and refined the lowest, which it also tried at 24 other places. Another learned potential climbed from 32 copies of the lowest tops. DFT tried 3 of the lowest paths, and a lower one may exist. Moves between sites and conformers are taken to be faster than the step. One calculator jumped between all these structures, which is the likely cause of any warning on its trajectory's energy.", "known_errors": ["Against 15 barriers of small molecules on Ru, Rh, Ir and NiAl, derived from measurements (three are those of functionals that match molecular beams, one of them RPBE), the mean absolute error was 0.41 eV (46% of the mean size) in rev-vdW-DF2, 0.50 (55%) in r²SCAN+rVV10, 0.35 (39%) in optB88-vdW and 0.16 (18%) in RPBE. On average rev-vdW-DF2 put the 7 from the gas 0.56 eV (77%) too low, the 5 splittings on the surface 0.29 eV (31%) too low and the 3 recombinations 0.28 eV (22%) too high. In rev-vdW-DF2, 29 differences between them of over 0.2 eV (0.87 on average) were 58% off, and 86% had the right sign. So rev-vdW-DF2 missed our pass mark (0.2 eV and 25%, with differences under 50% off and 85% right in sign). RPBE met it. Trends between faces are barely tested. No measured case had a halogen, a precursor or a large ligand, or was on Mo or a silicide.", "A random 162 steps were searched again on PET-MAD alone, about three times as hard and from another seed. In rev-vdW-DF2 its top was over 0.1 eV lower (about 14% of a typical barrier) in 24, and that much higher in 11. Only 10 of the lower ones were converged saddles that lead to the products, and those were at most 0.5 eV lower.", "As a test of the program alone, VASP made r²SCAN+rVV10 single points on the same structures for 1099 steps of smaller fragments without spin. Its barriers differed from our DFT code's by a mean 0.004 eV (0.6% of their mean size), and by at most 0.03."], "outcome": "The top is a saddle that was converged on DFT's forces, with a negative curvature along its mode. DFT relaxations from its two sides gave the structures before and after it. Those could stop at 0.05 eV/Å, so either may be a shelf and no true minimum.", "top_above_the_reactants_eV": {"rev-vdW-DF2": 1.22, "r²SCAN+rVV10": 1.29, "optB88-vdW": 1.24, "RPBE": 1.27, "range": "0.07 eV, 6% of their mean size (0.07 eV without RPBE)"}, "reaction_energy_eV": {"rev-vdW-DF2": 0.3, "r²SCAN+rVV10": 0.33, "optB88-vdW": 0.3, "RPBE": 0.2, "range": "0.13 eV, 46% of their mean size (0.03 eV without RPBE)", "signs": "agree"}, "rates": {"about": "By transition-state theory, at kT/h over the highest in free energy of the top and the two sides, with no tunnelling, diffusion or count of equivalent paths. Where two fragments meet, a constant is per site, and is to be multiplied by both coverages. The adsorbate's atoms vibrate harmonically on a rigid slab, with imaginary modes and those under 50 cm⁻¹ raised to that, which understates the entropy of what is loosely bound.", "°C": [200, 300, 400], "forward": {"rev-vdW-DF2_zero_point_change_to_the_top_eV": -0.12, "rev-vdW-DF2_prefactor_over_the_top_at_300_°C_per_s": "1.2e+13", "log10_rate_constant_per_s": {"rev-vdW-DF2": [1.3, 3.5, 5.0], "r²SCAN+rVV10": [0.5, 2.8, 4.4], "optB88-vdW": [1.1, 3.2, 4.8], "RPBE": [0.8, 3.0, 4.6], "range": [0.8, 0.7, 0.6], "range_without_RPBE": [0.8, 0.7, 0.6]}}, "backward": {"rev-vdW-DF2_zero_point_change_to_the_top_eV": 0.0, "rev-vdW-DF2_prefactor_over_the_top_at_300_°C_per_s": "2.5e+12", "log10_rate_constant_per_s": {"rev-vdW-DF2": [2.7, 4.4, 5.6], "r²SCAN+rVV10": [2.2, 4.0, 5.2], "optB88-vdW": [2.4, 4.2, 5.4], "RPBE": [1.0, 3.0, 4.4], "range": [1.7, 1.4, 1.2], "range_without_RPBE": [0.5, 0.4, 0.4]}}}, "in_rev-vdW-DF2": {"apart": {"CH2C(O)O*": "C to 2 Mo; C to 1 Mo; O to 1 Mo (×2)", "CH2*": "C to 3 Mo", "CO2*": "O to 1 Mo (×2); C to 3 Mo"}, "along_the_path": {"before": {"eV_against_the_top_on_the_structures_mesh": -1.22, "parting_C1–C4_Å": 1.46, "bonded": "C to 2 Mo; C to 1 Mo; O to 1 Mo (×2)"}, "top": {"eV_against_the_top_on_the_structures_mesh": 0.0, "parting_C1–C4_Å": 2.54, "bonded": "C to 2 Mo; H to 1 Mo; C to 3 Mo; O to 1 Mo (×2)"}, "after": {"eV_against_the_top_on_the_structures_mesh": -0.26, "parting_C1–C4_Å": 2.8, "bonded": "C to 4 Mo; H to 1 Mo (×2); C to 2 Mo; O to 1 Mo (×2)"}}, "at_the_top": {"bonds_to_the_slab_Å": {"C1–Mo(s)": [2.01, 2.26], "H2–Mo(s)": [2.13], "C4–Mo(s)": [2.18, 2.5, 2.62], "O5–Mo(s)": [2.07], "O6–Mo(s)": [2.1]}, "own_bonds_Å": {"C1–H2": 1.15, "C1–H3": 1.09, "C4–O5": 1.3, "C4–O6": 1.29}, "bader_charge_e": -1.75, "bader_charges_e": {"C1": -0.65, "H2": -0.01, "H3": 0.04, "C4": 1.13, "O5": -1.12, "O6": -1.14}, "work_function_eV": {"clean": 4.27, "with_it": 4.61}, "d_band_centre_of_the_bonded_atoms_when_clean_eV": -0.12, "largest_move_of_a_slab_atom_Å": 0.24, "wavenumbers_cm-1": "97i 134 140 209 298 339 366 423 510 542 594 739 766 1121 1285 1299 2508 3023", "structure_Å": "C1 0.00 0.00 1.11; H2 -0.45 0.78 1.82; H3 0.44 -0.80 1.72; C4 -2.21 -1.25 1.29; O5 -3.17 -0.62 1.90; O6 -1.69 -2.32 1.80; Mo(s) -1.43 -0.43 -0.58; Mo(s) 0.39 1.69 0.09; Mo(s) -0.63 -2.98 0.11; Mo(s) -4.03 0.03 0.14"}}, "run_times": ["a search for a fragment's poses with the learned potential PET-MAD (90 atoms): 660 s on 16 vCPUs (Intel Xeon).", "a search for a step's saddles with the learned potential PET-MAD (90 atoms): 664 s on 16 vCPUs (Intel Xeon).", "rev-vdW-DF2 search for a saddle and its ends in our DFT code, with the learned potential PET-MAD choosing the steps, 2 runs (90 atoms): 630 to 1,179 s each on 16 vCPUs (AMD EPYC).", "rev-vdW-DF2 relaxation of a slab in our DFT code (84 atoms): 71 s on 16 vCPUs (Intel Xeon).", "rev-vdW-DF2 single point on a slab in our DFT code, with a search for lower electronic states, 3 runs (84 to 90 atoms): 55 to 1,464 s each on 16 vCPUs (AMD EPYC, Intel Xeon).", "r²SCAN+rVV10 single point on a slab in our DFT code, with a search for lower electronic states, 2 runs (84 to 90 atoms): 183 to 859 s each on 16 vCPUs (AMD EPYC, Intel Xeon).", "optB88-vdW single point on a slab in our DFT code, with a search for lower electronic states, 2 runs (84 to 90 atoms): 81 to 176 s each on 16 vCPUs (AMD EPYC, Intel Xeon).", "RPBE single point on a slab in our DFT code, with a search for lower electronic states, 2 runs (84 to 90 atoms): 70 to 168 s each on 16 vCPUs (AMD EPYC, Intel Xeon).", "searches for saddles and their ends with a learned potential, and not DFT (90 atoms): 22 s on one shared H100.", "rev-vdW-DF2 force constants of an adsorbate by finite differences in our DFT code (90 atoms): 616 s on 16 vCPUs (AMD EPYC)."]}